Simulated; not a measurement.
{"series": "recombinative desorption, as the site changes (reaction: H* + H* → H₂(g); crystal: Si; face: (001)-2×1 in a cell of four dimers; cover of the other sites: H)", "what_changes": "the site", "about": "These values are gathered from the members' own records, and the series may have further members that aren't given here. A pair of members is compared in the methods that have both. The methods disagree on it if two put it in opposite orders, each by more than any stated margin, and it's otherwise too close to tell if one is within that margin. Signs are counted likewise. A percentage is null where the mean size is within the margin. Agreement between methods doesn't show that they're right.", "quantities": [{"quantity": "the barrier from the lowest earlier minimum on the surface to the saddle, in eV", "methods_and_checks": [{"for": ["at neighbouring atoms of two dimers in one row (Si–H and Si–H)"], "about": "Plane-wave PAW DFT on slabs in the DFT code, with no zero-point terms. A learned potential proposed the structures, r²SCAN+rVV10 converged them, and any other method is a single point on those. This sort of step missed our check against measurements. Against 6 measured barriers to the desorption of H₂ from Si, Ge and diamond, and of HCl and HBr from Ge, with zero-point terms added and the lowest of our mechanisms for each, r²SCAN+rVV10 was off by 0.33 eV on average (15% of their mean size), and too high in 4. On the same structures the error was 0.34 eV (15%) in HSE06-D3(BJ), 0.43 eV (19%) in rev-vdW-DF2, 0.49 eV (21%) in RPBE. Of 8 differences over 0.3 eV between those cases, r²SCAN+rVV10 had the right sign in 8, and was off by 0.63 eV (39%) on average. Most of the references rest on desorption peaks with an assumed prefactor, and are uncertain by about 15%. The largest misses, on diamond, are each for one mechanism. RPBE has no dispersion term, so can put a state that dispersion binds, as it does a large adsorbed molecule, far too high. The methods' agreement is therefore also counted without it."}, {"for": ["at the two atoms of one dimer (Si–H and Si–H)"], "about": "Plane-wave PAW DFT on slabs in the DFT code, with no zero-point terms. A learned potential proposed the structures, r²SCAN+rVV10 converged them, and any other method is a single point on those. This sort of step missed our check against measurements. Against 6 measured barriers to the desorption of H₂ from Si, Ge and diamond, and of HCl and HBr from Ge, with zero-point terms added and the lowest of our mechanisms for each, r²SCAN+rVV10 was off by 0.33 eV on average (15% of their mean size), and too high in 4. On the same structures the error was 0.34 eV (15%) in HSE06-D3(BJ), 0.43 eV (19%) in rev-vdW-DF2, 0.49 eV (21%) in RPBE. Of 8 differences over 0.3 eV between those cases, r²SCAN+rVV10 had the right sign in 8, and was off by 0.63 eV (39%) on average. Most of the references rest on desorption peaks with an assumed prefactor, and are uncertain by about 15%. The largest misses, on diamond, are each for one mechanism. RPBE has no dispersion term, so can put a state that dispersion binds, as it does a large adsorbed molecule, far too high. The methods' agreement is therefore also counted without it. A value “on a cluster” is a hybrid's on the slab, corrected to the named method on a cluster that is cut from it, and so isn't independent of that hybrid's."}], "members": [{"member": "at neighbouring atoms of two dimers in one row (Si–H and Si–H)", "r²SCAN+rVV10": 2.34, "HSE06-D3(BJ)": 2.32, "rev-vdW-DF2": 2.09, "RPBE": 2.13}, {"member": "at the two atoms of one dimer (Si–H and Si–H)", "r²SCAN+rVV10": 2.68, "CCSD(T) on a cluster": 2.87, "HSE06-D3(BJ)": 2.64, "rev-vdW-DF2": 2.52, "RPBE": 2.53, "ωB97M-V on a cluster": 2.86}], "agreement": {"margin": 0.03, "all methods but RPBE and CCSD(T) on a cluster and ωB97M-V on a cluster": {"on_each_member's_sign": {"agree": 2, "disagree": 0}, "on_each_pair's_order": {"agree": 1, "disagree": 0}}, "all methods": {"on_each_member's_sign": {"agree": 2, "disagree": 0}, "on_each_pair's_order": {"agree": 1, "disagree": 0}}, "HSE06-D3(BJ) against r²SCAN+rVV10": {"on_each_member's_sign": {"agree": 2, "disagree": 0}, "on_each_pair's_order": {"agree": 1, "disagree": 0}, "mean_difference": -0.03, "mean_absolute_difference_as_percent_of_the_mean_size": 1.2, "mean_absolute_difference_in_changes_between_members_as_percent_of_their_mean_size": 5.9}, "rev-vdW-DF2 against r²SCAN+rVV10": {"on_each_member's_sign": {"agree": 2, "disagree": 0}, "on_each_pair's_order": {"agree": 1, "disagree": 0}, "mean_difference": -0.205, "mean_absolute_difference_as_percent_of_the_mean_size": 8.2, "mean_absolute_difference_in_changes_between_members_as_percent_of_their_mean_size": 26.5}, "RPBE against r²SCAN+rVV10": {"on_each_member's_sign": {"agree": 2, "disagree": 0}, "on_each_pair's_order": {"agree": 1, "disagree": 0}, "mean_difference": -0.18, "mean_absolute_difference_as_percent_of_the_mean_size": 7.2, "mean_absolute_difference_in_changes_between_members_as_percent_of_their_mean_size": 17.6}}}, {"quantity": "the largest rise on the whole way from the reactants to the products, any desorption included, in eV", "methods_and_checks": [{"for": ["at neighbouring atoms of two dimers in one row (Si–H and Si–H)"], "about": "Plane-wave PAW DFT on slabs in the DFT code, with no zero-point terms. A learned potential proposed the structures, r²SCAN+rVV10 converged them, and any other method is a single point on those. This sort of step missed our check against measurements. Against 6 measured barriers to the desorption of H₂ from Si, Ge and diamond, and of HCl and HBr from Ge, with zero-point terms added and the lowest of our mechanisms for each, r²SCAN+rVV10 was off by 0.33 eV on average (15% of their mean size), and too high in 4. On the same structures the error was 0.34 eV (15%) in HSE06-D3(BJ), 0.43 eV (19%) in rev-vdW-DF2, 0.49 eV (21%) in RPBE. Of 8 differences over 0.3 eV between those cases, r²SCAN+rVV10 had the right sign in 8, and was off by 0.63 eV (39%) on average. Most of the references rest on desorption peaks with an assumed prefactor, and are uncertain by about 15%. The largest misses, on diamond, are each for one mechanism. RPBE has no dispersion term, so can put a state that dispersion binds, as it does a large adsorbed molecule, far too high. The methods' agreement is therefore also counted without it."}, {"for": ["at the two atoms of one dimer (Si–H and Si–H)"], "about": "Plane-wave PAW DFT on slabs in the DFT code, with no zero-point terms. A learned potential proposed the structures, r²SCAN+rVV10 converged them, and any other method is a single point on those. This sort of step missed our check against measurements. Against 6 measured barriers to the desorption of H₂ from Si, Ge and diamond, and of HCl and HBr from Ge, with zero-point terms added and the lowest of our mechanisms for each, r²SCAN+rVV10 was off by 0.33 eV on average (15% of their mean size), and too high in 4. On the same structures the error was 0.34 eV (15%) in HSE06-D3(BJ), 0.43 eV (19%) in rev-vdW-DF2, 0.49 eV (21%) in RPBE. Of 8 differences over 0.3 eV between those cases, r²SCAN+rVV10 had the right sign in 8, and was off by 0.63 eV (39%) on average. Most of the references rest on desorption peaks with an assumed prefactor, and are uncertain by about 15%. The largest misses, on diamond, are each for one mechanism. RPBE has no dispersion term, so can put a state that dispersion binds, as it does a large adsorbed molecule, far too high. The methods' agreement is therefore also counted without it. A value “on a cluster” is a hybrid's on the slab, corrected to the named method on a cluster that is cut from it, and so isn't independent of that hybrid's."}], "members": [{"member": "at neighbouring atoms of two dimers in one row (Si–H and Si–H)", "r²SCAN+rVV10": 2.34, "HSE06-D3(BJ)": 2.33, "rev-vdW-DF2": 2.25, "RPBE": 2.13}, {"member": "at the two atoms of one dimer (Si–H and Si–H)", "r²SCAN+rVV10": 2.68, "CCSD(T) on a cluster": 2.87, "HSE06-D3(BJ)": 2.64, "rev-vdW-DF2": 2.52, "RPBE": 2.53, "ωB97M-V on a cluster": 2.86}], "agreement": {"margin": 0.03, "all methods but RPBE and CCSD(T) on a cluster and ωB97M-V on a cluster": {"on_each_member's_sign": {"agree": 2, "disagree": 0}, "on_each_pair's_order": {"agree": 1, "disagree": 0}}, "all methods": {"on_each_member's_sign": {"agree": 2, "disagree": 0}, "on_each_pair's_order": {"agree": 1, "disagree": 0}}, "HSE06-D3(BJ) against r²SCAN+rVV10": {"on_each_member's_sign": {"agree": 2, "disagree": 0}, "on_each_pair's_order": {"agree": 1, "disagree": 0}, "mean_difference": -0.025, "mean_absolute_difference_as_percent_of_the_mean_size": 1.0, "mean_absolute_difference_in_changes_between_members_as_percent_of_their_mean_size": 8.8}, "rev-vdW-DF2 against r²SCAN+rVV10": {"on_each_member's_sign": {"agree": 2, "disagree": 0}, "on_each_pair's_order": {"agree": 1, "disagree": 0}, "mean_difference": -0.125, "mean_absolute_difference_as_percent_of_the_mean_size": 5.0, "mean_absolute_difference_in_changes_between_members_as_percent_of_their_mean_size": 20.6}, "RPBE against r²SCAN+rVV10": {"on_each_member's_sign": {"agree": 2, "disagree": 0}, "on_each_pair's_order": {"agree": 1, "disagree": 0}, "mean_difference": -0.18, "mean_absolute_difference_as_percent_of_the_mean_size": 7.2, "mean_absolute_difference_in_changes_between_members_as_percent_of_their_mean_size": 17.6}}}, {"quantity": "the reaction energy, in eV", "methods_and_checks": [{"for": ["at neighbouring atoms of two dimers in one row (Si–H and Si–H)"], "about": "Plane-wave PAW DFT on slabs in the DFT code, with no zero-point terms. A learned potential proposed the structures, r²SCAN+rVV10 converged them, and any other method is a single point on those. This sort of step missed our check against measurements. Against 6 measured barriers to the desorption of H₂ from Si, Ge and diamond, and of HCl and HBr from Ge, with zero-point terms added and the lowest of our mechanisms for each, r²SCAN+rVV10 was off by 0.33 eV on average (15% of their mean size), and too high in 4. On the same structures the error was 0.34 eV (15%) in HSE06-D3(BJ), 0.43 eV (19%) in rev-vdW-DF2, 0.49 eV (21%) in RPBE. Of 8 differences over 0.3 eV between those cases, r²SCAN+rVV10 had the right sign in 8, and was off by 0.63 eV (39%) on average. Most of the references rest on desorption peaks with an assumed prefactor, and are uncertain by about 15%. The largest misses, on diamond, are each for one mechanism. RPBE has no dispersion term, so can put a state that dispersion binds, as it does a large adsorbed molecule, far too high. The methods' agreement is therefore also counted without it."}, {"for": ["at the two atoms of one dimer (Si–H and Si–H)"], "about": "Plane-wave PAW DFT on slabs in the DFT code, with no zero-point terms. A learned potential proposed the structures, r²SCAN+rVV10 converged them, and any other method is a single point on those. This sort of step missed our check against measurements. Against 6 measured barriers to the desorption of H₂ from Si, Ge and diamond, and of HCl and HBr from Ge, with zero-point terms added and the lowest of our mechanisms for each, r²SCAN+rVV10 was off by 0.33 eV on average (15% of their mean size), and too high in 4. On the same structures the error was 0.34 eV (15%) in HSE06-D3(BJ), 0.43 eV (19%) in rev-vdW-DF2, 0.49 eV (21%) in RPBE. Of 8 differences over 0.3 eV between those cases, r²SCAN+rVV10 had the right sign in 8, and was off by 0.63 eV (39%) on average. Most of the references rest on desorption peaks with an assumed prefactor, and are uncertain by about 15%. The largest misses, on diamond, are each for one mechanism. RPBE has no dispersion term, so can put a state that dispersion binds, as it does a large adsorbed molecule, far too high. The methods' agreement is therefore also counted without it. A value “on a cluster” is a hybrid's on the slab, corrected to the named method on a cluster that is cut from it, and so isn't independent of that hybrid's."}], "members": [{"member": "at neighbouring atoms of two dimers in one row (Si–H and Si–H)", "r²SCAN+rVV10": 2.31, "HSE06-D3(BJ)": 2.33, "rev-vdW-DF2": 2.25, "RPBE": 2.09}, {"member": "at the two atoms of one dimer (Si–H and Si–H)", "r²SCAN+rVV10": 2.22, "CCSD(T) on a cluster": 2.19, "HSE06-D3(BJ)": 2.2, "rev-vdW-DF2": 1.96, "RPBE": 1.84, "ωB97M-V on a cluster": 2.3}], "agreement": {"margin": 0.03, "all methods but RPBE and CCSD(T) on a cluster and ωB97M-V on a cluster": {"on_each_member's_sign": {"agree": 2, "disagree": 0}, "on_each_pair's_order": {"agree": 1, "disagree": 0}}, "all methods": {"on_each_member's_sign": {"agree": 2, "disagree": 0}, "on_each_pair's_order": {"agree": 1, "disagree": 0}}, "HSE06-D3(BJ) against r²SCAN+rVV10": {"on_each_member's_sign": {"agree": 2, "disagree": 0}, "on_each_pair's_order": {"agree": 1, "disagree": 0}, "mean_difference": 0.0, "mean_absolute_difference_as_percent_of_the_mean_size": 0.9, "mean_absolute_difference_in_changes_between_members_as_percent_of_their_mean_size": 44.4}, "rev-vdW-DF2 against r²SCAN+rVV10": {"on_each_member's_sign": {"agree": 2, "disagree": 0}, "on_each_pair's_order": {"agree": 1, "disagree": 0}, "mean_difference": -0.16, "mean_absolute_difference_as_percent_of_the_mean_size": 7.1, "mean_absolute_difference_in_changes_between_members_as_percent_of_their_mean_size": 222.2}, "RPBE against r²SCAN+rVV10": {"on_each_member's_sign": {"agree": 2, "disagree": 0}, "on_each_pair's_order": {"agree": 1, "disagree": 0}, "mean_difference": -0.3, "mean_absolute_difference_as_percent_of_the_mean_size": 13.2, "mean_absolute_difference_in_changes_between_members_as_percent_of_their_mean_size": 177.8}}}]}